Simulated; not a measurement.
{"formula": "CaNb2O6", "space_group": "Pbcn", "property": "the band gap in the modified Becke–Johnson potential, a semilocal stand-in for a hybrid", "method": {"name": "the mBJ potential, starting from the crystal as relaxed in r²SCAN", "program": "VASP 6.6.1", "run_in": "mBJ", "in_general": "Tran and Blaha's potential (2009) is made for gaps. It is self-consistent on the ground state's structure and magnetic order, without spin–orbit coupling. In our tests against measured gaps, it erred by 0.2 eV without bias for 29 common s–p semiconductors, where r²SCAN was 0.55 too low. mBJ averaged 0.7 too low for wide-gap insulators, 0.4 for empty d shells and 1.3 for copper(I). Open d shells can be far off. VASP gives the potential and its levels, and our own scripts find the band edges.", "caveats": ["The authors of mBJ fitted its two parameters to the measured band gaps of 23 solids, and this crystal may have been among them."]}, "values": {"band_gap_in_mBJ_in_eV": 4.48, "excess_of_the_least_direct_gap_over_the_band_gap_in_mBJ_in_eV": 0.1}, "structure": {"cell": {"a": 15.001, "b": 5.784, "c": 5.218}, "sites": [["Ca", "4c", 0, 0.2221, 0.25], ["Nb", "8d", 0.1651, 0.3138, 0.7009], ["O", "8d", 0.0884, 0.0986, 0.5954], ["O", "8d", 0.0997, 0.4304, 0.9916], ["O", "8d", 0.243, 0.3599, 0.3766]], "relaxed_in": "r²SCAN", "starting_structure": "a measured one from the Crystallography Open Database"}, "notes_on_the_results": {"notes": ["Band gap in mBJ, by VASP, on the structure that r²SCAN gave: 4.48 eV, indirect, from a point near k = (0, 0, 0.33) to Γ. The least direct gap is 4.58 eV, at Γ. Here k is in the reciprocal axes of the conventional cell.", "The potential's strength c, which follows from the cell's mean of |∇ρ|/ρ, is 1.43. Becke and Johnson's own potential has c = 1.", "Band gap in r²SCAN itself, by our DFT code in the ground state: 4.22 eV, indirect, from a point near k = (0, 0, 0.32) to Γ."]}, "run_times": {"this_calculation": ["VASP, mBJ ground state and band-edge search (36 atoms, 24 k-points): 19 min on 16 vCPUs (Intel Xeon)."]}}